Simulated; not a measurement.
{"formula": "KGe2N3", "space_group": "Cmc2_1", "property": "Bader charges", "method": {"name": "r²SCAN, with Bader's analysis of the density", "program": "our DFT code", "known_error": "In our tests on over 100 crystals, our DFT code's and VASP's mean charges of an element differed by 0.01 e in the median, and by about 0.3 e at most, in perchlorates, where our DFT code's match a calculation with all the electrons."}, "notes": ["A Bader charge is not an oxidation state: in a salt it's usually smaller, and in an alloy it also counts how the atoms share the space.", "Our own script averages the atoms' charges, and gives any maximum of the density on a bond between two like atoms of a non-metal or metalloid to those atoms.", "The remaining notes are on the crystal's structure and ground state.", "One of its competing phases is an azide, and r²SCAN makes azides too stable beside N₂. So an azide can seem stable though the real one would release energy by giving off N₂.", "The gap in r²SCAN is typically 20 to 30% too narrow, by our tests."], "values": {"mean_charges_e": {"K": 0.79, "Ge": 2.12, "N": -1.68}, "mean_basin_volumes_Å3": {"K": 16.3, "Ge": 8.8, "N": 14.8}}, "structure": {"cell": {"a": 9.997, "b": 5.954, "c": 5.262}, "sites": [["K", "4a", 0, 0.1541, 0], ["Ge", "8b", 0.1735, 0.3565, 0.48], ["N", "4a", 0, 0.2991, 0.5128], ["N", "8b", 0.2359, 0.3821, 0.144]], "relaxed_in": "r²SCAN", "starting_structure": "a calculated one from the Materials Project"}, "ground_state": {"method": "r²SCAN", "program": "our DFT code", "energy_above_hull_meV_per_atom": 0, "magnetic_order": "none"}, "run_times": {"this_property": ["Our DFT code, r²SCAN single point with Bader charges (12 atoms, 240 k-points): 15 s on 4 vCPUs (AMD EPYC)."]}}